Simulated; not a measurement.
{"formula": "SrCu2O2", "space_group": "I4_1/amd", "property": "core-level shift in X-ray photoemission", "of": {"line": "Cu 2p", "reference": "copper, in space group 225"}, "method": {"name": "r²SCAN without spin–orbit coupling, with a core electron taken out of one atom in a supercell of 80 atoms, and the valence electrons relaxed (ΔSCF). Our own script subtracts the reference crystal's result", "program": "VASP 6.6.1, with our DFT code and pydefect 0.10.1 for a charged supercell's images", "known_error": "In our tests on 16 lines of oxides with a gap, 11 shifts were 0.4 to 1.5 eV above the measured ones, by 1.1 on average, and the others, which were Ti's and those of the narrow-gap Bi₂O₂Se, were up to 0.8 below them."}, "notes": ["The hole leaves the supercell charged. The screening part includes a correction of +0.35 eV for its periodic images, with the electrons' permittivity of 5.3 to 5.7 that our DFT code gives in r²SCAN.", "Counted from the valence band's top, as the known error's measurements of such crystals are too, a shift tells as much of that top as of the atom's charge. Counted from the Fermi level, as most spectra are, the line would lie higher by up to that top's real distance from the conduction band. The top is r²SCAN's, whose error differs between kinds of state, so a small shift between two crystals with unlike tops may be the functional's.", "A positive shift is a higher binding energy than the reference's. The initial-state part is from the level's depth in the ground state, and the screening part is positive where the hole is screened less well than in the reference. Satellites, vibrations and surfaces are left out.", "The level's depth is from the crystal's own cell, and the screening part from two runs of the supercell with the same settings, with the hole and without. There the hole's atom is a species of its own, and the others may have softer PAW files.", "The reference was calculated at its measured structure.", "The remaining notes are on the crystal's structure and ground state.", "r²SCAN binds monovalent Cu in oxides too weakly against divalent Cu and the metal, by about 0.1 eV for each Cu atom in our test against measurement. So it makes Cu₂O unstable against CuO and Cu, though the real one is stable.", "r²SCAN puts Cu's and Ag's filled d levels too high, so such a compound's gap is typically 0.8 to 1.5 eV too narrow, and can close."], "values": {"binding_energy_from_the_valence_band_top_eV": 932.53, "binding_energy_shift_eV": -0.17, "initial_state_part_eV": -1.21, "screening_part_eV": 1.04, "counted_from": "the valence band's top", "reference_counted_from": "the Fermi level"}, "structure": {"origin_choice": 2, "cell": {"a": 5.458, "c": 9.796}, "sites": [["Sr", "4a", 0, 0.75, 0.125], ["Cu", "8d", 0, 0, 0.5], ["O", "8e", 0, 0.25, 0.1251]], "relaxed_in": "r²SCAN", "starting_structure": "a calculated one from the Materials Project"}, "ground_state": {"method": "r²SCAN", "program": "our DFT code", "energy_above_hull_meV_per_atom": 29, "magnetic_order": "none"}, "run_times": {"this_property": ["Our DFT code, r²SCAN DFPT permittivity and Born charges with their ground state (10 atoms, 147 k-points, 256-point k-mesh for the field's response in a reduced basis): 4.3 min on 16 vCPUs (Intel Xeon).", "pydefect, image-charge correction: 2 s on 4 vCPUs (Intel Xeon).", "Its runs, timed or not, include those on its reference."]}}